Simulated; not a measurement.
{"material": "amorphous Al₆₆Si₂₀Zr₁₄ oxide", "family": "silicate glasses and oxynitrides", "design": {"base": "Al", "second": "Zr", "second_percent": 14, "third": "Si", "third_percent": 20, "fourth": null, "fourth_percent": 0, "nitrogen": 0}, "nominal_atomic_percent": {"Al": 24.72, "O": 62.55, "Si": 7.49, "Zr": 5.24}, "method": "One cell of this glass, which learned potentials quenched from the melt and DFT then relaxed. One cell's values scatter about the glass's. Springs kept the hot anions from pairing. So fast a quench leaves more disorder than a real glass has, and the composition may really crystallise or unmix. VASP then calculated the cells in r²SCAN+rVV10 at one k-point, without spin. A cell counts as relaxed if no force is over 0.15 eV/Å. A learned potential proposes how the ions follow a strain or a field, and directions in which it slides are pinned. That can leave one cell's modulus a fifth too high. The moduli are Voigt's averages, an upper bound. Neighbours are counted within 1.32 times the cation's usual distance to its three nearest anions, and their means are over the cations. The mean bond length averages each kind of bond's median. The formation energy is from the elements' crystals and molecules, whose runs had their own cutoff and k-meshes, with no correction. The electrons' responses are plain r²SCAN's. The spectrum is of independent electrons on a finer mesh, with the empty bands raised by HSE06's shift. Tauc's line is fitted where α is 30,000 to 200,000 per cm, and no gap is given where it ends well below the cells' lowest transitions. The index is at 633 nm, from ε∞ in a finite field, with that spectrum's dispersion.", "check_against_measurements": {"summary": "Against measurements on dense films and bulk glasses of oxides and oxynitrides, this method's mean error, and its root-mean-square error in a change, were: density 1% low and 5% (45 cases); Young's modulus 18% low and 21% (29 cases); index 1% high and 3% (34 cases); dielectric constant κ 3% low and 37% (76 cases); Tauc gap 13% low and 23% (31 cases, and 1 with no value). Over amorphous materials of all sorts, they were 1% high and 2% for 50 bond lengths, and 1% high and 13% for 53 coordination numbers. No formation energy or thermal conductivity was compared.", "properties": {"density": {"bar": "met", "least_change_taken_as_resolved": "12%"}, "Young's modulus": {"bar": "missed, with an error in a change of 21% (23% among films), against a bar of 11% and 64% for predicting no change", "least_change_taken_as_resolved": "26%"}, "refractive index": {"bar": "missed, with an error in a change of 4.1% among films, against a bar of 3.5% and 19% for predicting no change", "least_change_taken_as_resolved": "7%"}, "dielectric constant κ": {"bar": "missed, with an error in a change of 37% (45% among films), against a bar of 15% and 90% for predicting no change", "least_change_taken_as_resolved": "45%"}, "Tauc gap": {"bar": "missed, with an error in a change of 23%, against a bar of 9% and 39% for predicting no change", "least_change_taken_as_resolved": "26%"}, "mean bond length": {"bar": "missed, with an error in a change of 2.7% among films, against a bar of 2% and 22% for predicting no change", "least_change_taken_as_resolved": "4%"}, "mean coordination number": {"bar": "missed, with an error in a change of 13% (15% among films), against a bar of 10% and 69% for predicting no change", "least_change_taken_as_resolved": "17%"}}}, "atoms_in_the_cell": {"Al": 24, "O": 62, "Si": 7, "Zr": 6}, "density_g_per_cm3": 3.362, "youngs_modulus_gpa": 109.174, "mean_coordination": 4.622, "mean_bond_length_angstrom": 1.856, "formation_energy_ev_per_atom": -3.229, "bulk_modulus_gpa": 75.96, "shear_modulus_gpa": 43.307, "failures": [], "structure_from_the_learned_potential": {"cubic_cell_side_angstrom": 10.566, "positions_angstrom": {"Al": [[1.291, 2.109, 2.994], [8.097, 8.968, 1.574], [0.223, 8.77, 10.007], [6.429, 9.495, 7.265], [6.601, 6.706, 8.538], [6.212, 8.845, 4.368], [5.636, 4.557, 6.401], [6.188, 1.395, 5.766], [8.602, 3.344, 6.183], [1.653, 5.351, 2.285], [3.784, 5.413, 0.571], [9.533, 7.186, 3.114], [9.744, 7.389, 7.866], [1.951, 3.053, 10.532], [3.615, 8.846, 6.38], [8.223, 2.018, 8.953], [2.907, 5.906, 5.892], [10.01, 4.451, 8.825], [1.278, 3.743, 5.045], [5.317, 6.366, 3.991], [3.651, 8.04, 2.197], [7.766, 6.329, 5.757], [2.89, 1.185, 5.737], [10.46, 5.812, 5.784]], "O": [[3.193, 1.337, 7.414], [6.687, 0.022, 4.57], [10.395, 1.062, 3.137], [7.372, 4.617, 5.873], [9.613, 9.323, 0.683], [9.473, 4.934, 10.412], [2.838, 7.606, 5.415], [6.53, 7.159, 4.983], [7.182, 6.281, 10.094], [0.444, 6.51, 2.538], [9.148, 6.339, 4.666], [6.575, 2.03, 9.586], [3.94, 6.528, 9.844], [7.98, 1.865, 5.464], [5.558, 5.767, 7.603], [4.448, 1.265, 4.766], [2.46, 3.927, 6.46], [10.158, 3.954, 5.623], [3.383, 8.437, 8.035], [9.536, 7.366, 9.666], [6.822, 9.534, 0.474], [2.864, 1.371, 2.566], [10.232, 9.145, 8.237], [1.219, 10.255, 0.019], [1.436, 5.574, 5.017], [1.145, 3.733, 8.937], [8.243, 0.293, 2.129], [4.46, 5.363, 5.206], [6.073, 8.496, 8.777], [2.51, 5.956, 7.769], [1.526, 7.618, 9.707], [5.174, 0.788, 2.041], [3.184, 1.836, 10.331], [9.096, 0.87, 8.035], [8.084, 9.462, 6.634], [4.327, 8.687, 0.643], [3.719, 3.793, 8.838], [2.2, 4.616, 0.706], [5.506, 2.859, 6.696], [1.409, 3.863, 3.227], [10.128, 8.865, 3.612], [7.039, 3.002, 1.924], [2.513, 10.04, 5.659], [4.74, 0.036, 9.819], [8.781, 3.426, 8.035], [8.843, 1.715, 0.016], [5.293, 9.006, 6.021], [10.278, 10.347, 5.787], [10.274, 5.677, 7.602], [6.199, 5.377, 2.916], [5.059, 4.303, 0.792], [0.127, 7.623, 6.243], [4.774, 3.199, 3.16], [7.735, 8.737, 3.323], [3.29, 6.298, 2.136], [1.669, 2.029, 4.832], [0.914, 2.237, 1.122], [8.566, 7.104, 1.548], [6.003, 0.59, 7.379], [8.02, 6.983, 7.403], [4.933, 8.021, 3.377], [2.511, 9.308, 2.404]], "Si": [[8.694, 6.339, 0.068], [5.49, 9.216, 10.178], [9.455, 10.155, 7.202], [5.81, 4.027, 2.174], [2.455, 4.274, 8.025], [4.357, 1.647, 3.165], [2.842, 7.219, 8.911]], "Zr": [[4.616, 1.876, 8.59], [1.056, 8.802, 4.932], [10.143, 0.693, 1.112], [3.065, 0.024, 0.803], [8.743, 0.007, 4.187], [6.88, 1.333, 0.945]]}}, "structure_relaxed_by_dft": {"cubic_cell_side_angstrom": 10.558, "positions_angstrom": {"Al": [[1.286, 2.111, 2.989], [8.094, 8.968, 1.581], [0.223, 8.766, 10.0], [6.427, 9.479, 7.26], [6.589, 6.697, 8.536], [6.197, 8.844, 4.367], [5.631, 4.547, 6.394], [6.184, 1.391, 5.769], [8.598, 3.347, 6.169], [1.663, 5.347, 2.282], [3.789, 5.402, 0.559], [9.536, 7.175, 3.112], [9.739, 7.389, 7.855], [1.954, 3.05, 10.517], [3.604, 8.844, 6.371], [8.215, 2.024, 8.936], [2.912, 5.898, 5.887], [10.002, 4.449, 8.814], [1.279, 3.745, 5.038], [5.32, 6.362, 3.984], [3.637, 8.026, 2.203], [7.76, 6.329, 5.753], [2.879, 1.188, 5.737], [10.462, 5.821, 5.783]], "O": [[3.184, 1.33, 7.416], [6.668, 0.026, 4.575], [10.391, 1.062, 3.136], [7.365, 4.616, 5.863], [9.604, 9.315, 0.68], [9.458, 4.924, 10.405], [2.839, 7.598, 5.408], [6.523, 7.159, 4.982], [7.17, 6.284, 10.096], [0.467, 6.52, 2.549], [9.145, 6.339, 4.666], [6.569, 2.046, 9.577], [3.947, 6.534, 9.84], [7.971, 1.869, 5.454], [5.549, 5.755, 7.599], [4.437, 1.271, 4.774], [2.465, 3.928, 6.455], [10.154, 3.957, 5.62], [3.378, 8.444, 8.029], [9.53, 7.36, 9.658], [6.814, 9.513, 0.48], [2.859, 1.365, 2.57], [10.223, 9.145, 8.236], [1.224, 10.246, 0.02], [1.44, 5.57, 5.014], [1.137, 3.728, 8.928], [8.242, 0.297, 2.121], [4.465, 5.356, 5.199], [6.064, 8.485, 8.772], [2.516, 5.954, 7.765], [1.522, 7.608, 9.702], [5.171, 0.778, 2.046], [3.189, 1.829, 10.337], [9.091, 0.891, 8.0], [8.081, 9.453, 6.627], [4.311, 8.682, 0.655], [3.707, 3.787, 8.853], [2.2, 4.616, 0.699], [5.502, 2.853, 6.697], [1.414, 3.862, 3.219], [10.107, 8.861, 3.595], [7.039, 2.984, 1.931], [2.509, 10.036, 5.643], [4.747, 0.036, 9.828], [8.77, 3.434, 8.018], [8.835, 1.694, 10.555], [5.282, 9.001, 6.019], [10.279, 10.337, 5.774], [10.272, 5.68, 7.599], [6.21, 5.372, 2.915], [5.066, 4.297, 0.786], [0.133, 7.63, 6.235], [4.766, 3.2, 3.154], [7.717, 8.746, 3.326], [3.298, 6.279, 2.136], [1.663, 2.031, 4.829], [0.914, 2.24, 1.121], [8.566, 7.099, 1.556], [6.004, 0.581, 7.384], [8.01, 6.972, 7.402], [4.926, 8.014, 3.372], [2.491, 9.291, 2.427]], "Si": [[8.686, 6.336, 0.072], [5.482, 9.196, 10.178], [9.457, 10.154, 7.189], [5.816, 4.022, 2.172], [2.453, 4.271, 8.023], [4.355, 1.643, 3.168], [2.842, 7.218, 8.902]], "Zr": [[4.614, 1.864, 8.59], [1.063, 8.801, 4.896], [10.139, 0.69, 1.113], [3.067, 0.025, 0.816], [8.729, 0.008, 4.187], [6.873, 1.324, 0.933]]}}, "run_times": ["melt and quench on the learned potential PET-MAD-S 1.6 (with VASP's single points, to correct its pressure), 6 runs (96 to 99 atoms): 5,850 to 7,391 s each on 4 vCPUs (AMD EPYC).", "r²SCAN+rVV10 relaxation in VASP, 6 runs (96 to 99 atoms): 222 to 340 s each on 16 vCPUs (AMD EPYC, Intel Xeon).", "r²SCAN response to a field in VASP, 4 runs (96 to 99 atoms): 483 to 1,253 s each on 16 vCPUs (AMD EPYC, Intel Xeon).", "r²SCAN+rVV10 force constants in VASP, 4 runs (96 to 99 atoms): 484 to 633 s each on 16 vCPUs (AMD EPYC, Intel Xeon).", "r²SCAN+rVV10 elastic constants in VASP, 6 runs (96 to 99 atoms): 446 to 1,005 s each on 16 vCPUs (AMD EPYC, Intel Xeon).", "HSE06 levels in VASP, 4 runs (96 to 99 atoms): 153 to 202 s each on 16 vCPUs (AMD EPYC).", "r²SCAN optical spectrum in VASP, 4 runs (96 to 99 atoms): 430 to 691 s each on 16 vCPUs (AMD EPYC, Intel Xeon)."]}